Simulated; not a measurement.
{"step": "cyclo[CCHCH(O)CHCHCH]* + O* → cyclo[CCCH(O)CHCHCH]* + OH*", "face": "Mo(321)", "about": "Part of a network of reactions for the thermal atomic layer deposition of Mo on itself. The slab was cut from the crystal at rev-vdW-DF2's lattice (a = 3.149 Å), and is 8.2 Å thick, with its lowest 45% of atoms held. It has narrow (110) terraces, between close-packed steps. In rev-vdW-DF2's tests of this slab with Cl, CO and an adatom, a finer k-mesh than the energies' moved an energy of adsorption by up to 0.02 eV (0.9%), a wider cell (where the site was the same) by 0.010 eV (0.5%), and more held layers by 0.007 eV (0.4%), where the percentages are of those energies' mean size.", "method": "Plane-wave PAW DFT in our DFT code. rev-vdW-DF2 made the structures and vibrations, from starts that learned potentials proposed, and r²SCAN+rVV10, optB88-vdW and RPBE are single points on those structures. optB88-vdW is close kin to rev-vdW-DF2, so their agreement shows little, and RPBE has no dispersion, so it binds large fragments too weakly. A star marks what is adsorbed. Each fragment is alone in its cell on a clean face, where a film that grows is crowded and rough. Energies are electronic, with no zero-point energy unless they say so. The slab is Mo66, with its lowest 30 atoms held, in a cell of 1.11 nm² by 25 Å, with a dipole correction. Its k-mesh is 2×2 shifted for structures and 3×3 for energies, which are extrapolated from a Gaussian smearing of 0.2 eV. Each energy had a search for lower electronic states. rev-vdW-DF2's also tested for a magnet, and the other methods have spin only where it found one. Wavenumbers are with the slab held still, so by the reduced mass the stretch of a bond to one of its atoms is too low, by up to about half where that atom is much the lighter. Reactants and products are each at their lowest found, and apart, from runs that aren't among those timed here. Atoms count as bonded within 1.22 times the sum of their covalent radii plus 0.1 Å, and hollows of different stacking aren't told apart.", "search": "The learned potential PET-MAD began 18 scans and 40 guesses with the bonds half made, and refined the lowest, which it also tried at 24 other places. Another learned potential climbed from 32 copies of the lowest tops. DFT tried 2 of the lowest paths, and a lower one may exist. Moves between sites and conformers are taken to be faster than the step. One calculator jumped between all these structures, which is the likely cause of any warning on its trajectory's energy.", "known_errors": ["Against 15 barriers of small molecules on Ru, Rh, Ir and NiAl, derived from measurements (three are those of functionals that match molecular beams, one of them RPBE), the mean absolute error was 0.41 eV (46% of the mean size) in rev-vdW-DF2, 0.50 (55%) in r²SCAN+rVV10, 0.35 (39%) in optB88-vdW and 0.16 (18%) in RPBE. On average rev-vdW-DF2 put the 7 from the gas 0.56 eV (77%) too low, the 5 splittings on the surface 0.29 eV (31%) too low and the 3 recombinations 0.28 eV (22%) too high. In rev-vdW-DF2, 29 differences between them of over 0.2 eV (0.87 on average) were 58% off, and 86% had the right sign. So rev-vdW-DF2 missed our pass mark (0.2 eV and 25%, with differences under 50% off and 85% right in sign). RPBE met it. Trends between faces are barely tested. No measured case had a halogen, a precursor or a large ligand, or was on Mo or a silicide.", "A random 162 steps were searched again on PET-MAD alone, about three times as hard and from another seed. In rev-vdW-DF2 its top was over 0.1 eV lower (about 14% of a typical barrier) in 24, and that much higher in 11. Only 10 of the lower ones were converged saddles that lead to the products, and those were at most 0.5 eV lower.", "As a test of the program alone, VASP made r²SCAN+rVV10 single points on the same structures for 1099 steps of smaller fragments without spin. Its barriers differed from our DFT code's by a mean 0.004 eV (0.6% of their mean size), and by at most 0.03."], "outcome": "The top is a saddle that was converged on DFT's forces, with a negative curvature along its mode. DFT relaxations from its two sides gave the structures before and after it. Those could stop at 0.05 eV/Å, so either may be a shelf and no true minimum.", "top_above_the_reactants_eV": {"rev-vdW-DF2": 1.17, "r²SCAN+rVV10": 1.22, "optB88-vdW": 1.2, "RPBE": 1.21, "range": "0.05 eV, 4% of their mean size (0.05 eV without RPBE)"}, "reaction_energy_eV": {"rev-vdW-DF2": -0.12, "r²SCAN+rVV10": -0.14, "optB88-vdW": -0.09, "RPBE": -0.22, "range": "0.13 eV, 91% of their mean size (0.05 eV without RPBE)", "signs": "agree"}, "rates": {"about": "By transition-state theory, at kT/h over the highest in free energy of the top and the two sides, with no tunnelling, diffusion or count of equivalent paths. Where two fragments meet, a constant is per site, and is to be multiplied by both coverages. The adsorbate's atoms vibrate harmonically on a rigid slab, with imaginary modes and those under 50 cm⁻¹ raised to that, which understates the entropy of what is loosely bound.", "°C": [200, 300, 400], "forward": {"rev-vdW-DF2_zero_point_change_to_the_top_eV": -0.13, "rev-vdW-DF2_prefactor_over_the_top_at_300_°C_per_s": "1.0e+13", "log10_rate_constant_per_s": {"rev-vdW-DF2": [1.9, 3.9, 5.3], "r²SCAN+rVV10": [1.3, 3.4, 4.9], "optB88-vdW": [1.5, 3.6, 5.0], "RPBE": [1.4, 3.5, 5.0], "range": [0.6, 0.5, 0.4], "range_without_RPBE": [0.6, 0.5, 0.4]}}, "backward": {"rev-vdW-DF2_zero_point_change_to_the_top_eV": -0.12, "rev-vdW-DF2_prefactor_over_the_top_at_300_°C_per_s": "3.1e+12", "log10_rate_constant_per_s": {"rev-vdW-DF2": [0.1, 2.3, 3.8], "r²SCAN+rVV10": [-0.7, 1.6, 3.2], "optB88-vdW": [0.0, 2.2, 3.8], "RPBE": [-1.4, 1.0, 2.7], "range": [1.5, 1.3, 1.1], "range_without_RPBE": [0.8, 0.7, 0.6]}}}, "in_rev-vdW-DF2": {"apart": {"cyclo[CCHCH(O)CHCHCH]*": "O to 2 Mo; C to 1 Mo (×3); C to 2 Mo (×2); H to 1 Mo; C to 3 Mo", "O*": "O to 3 Mo", "OH*": "O to 2 Mo", "cyclo[CCCH(O)CHCHCH]*": "O to 2 Mo; C to 1 Mo (×2); C to 4 Mo; C to 3 Mo; C to 2 Mo"}, "along_the_path": {"before": {"eV_against_the_top_on_the_structures_mesh": -1.15, "parting_C4–H5_Å": 1.14, "forming_H5–O13_Å": 2.27, "bonded": "O to 2 Mo; C to 1 Mo (×3); C to 2 Mo (×2); H to 1 Mo; C to 3 Mo; O to 3 Mo"}, "top": {"eV_against_the_top_on_the_structures_mesh": 0.0, "parting_C4–H5_Å": 1.62, "forming_H5–O13_Å": 1.26, "bonded": "O to 2 Mo; C to 1 Mo (×3); C to 2 Mo (×2); H to 1 Mo; C to 3 Mo; O to 3 Mo"}, "after": {"eV_against_the_top_on_the_structures_mesh": -0.85, "parting_C4–H5_Å": 4.06, "forming_H5–O13_Å": 0.97, "bonded": "O to 2 Mo (×2); C to 1 Mo (×3); C to 2 Mo (×2); C to 3 Mo"}}, "at_the_top": {"bonds_to_the_slab_Å": {"O1–Mo(s)": [2.05, 2.23], "C2–Mo(s)": [2.52], "C4–Mo(s)": [2.26, 2.27], "H5–Mo(s)": [1.97], "C6–Mo(s)": [2.14, 2.5, 2.63], "C7–Mo(s)": [2.43], "C9–Mo(s)": [2.26], "C11–Mo(s)": [2.34, 2.46], "O13–Mo(s)": [2.14, 2.15, 2.23]}, "own_bonds_Å": {"O1–C2": 1.51, "C2–C4": 1.55, "C4–C6": 1.48, "C6–C7": 1.45, "C7–C9": 1.41, "C2–C11": 1.56, "C9–C11": 1.45}, "bader_charge_e": -2.89, "bader_charges_e": {"O1": -1.05, "C2": 0.38, "C4": -0.52, "C6": -0.48, "C7": -0.16, "C9": -0.18, "C11": -0.29, "O13": -1.12}, "work_function_eV": {"clean": 4.45, "with_it": 4.08}, "d_band_centre_of_the_bonded_atoms_when_clean_eV": -0.18, "largest_move_of_a_slab_atom_Å": 0.17, "wavenumbers_cm-1": "1522i 156 169 213 262 278 304 317 342 384 404 437 463 467 525 576 605 701 727 785 812 861 890 947 961 1013 1040 1091 1137 1188 1215 1278 1343 1388 1479 2891 3005 3048 3070", "structure_Å": "O1 0.00 0.00 1.30; C2 1.41 -0.32 1.74; H3 1.53 0.23 2.69; C4 2.54 0.00 0.72; H5 3.41 1.28 1.20; C6 3.62 -1.00 0.59; C7 3.70 -2.18 1.42; H8 4.68 -2.64 1.59; C9 2.59 -2.58 2.19; H10 2.66 -3.34 2.97; C11 1.34 -1.86 1.98; H12 0.54 -2.13 2.68; O13 4.17 2.28 1.12; Mo(s) -1.81 0.44 0.08; Mo(s) 0.06 -1.61 0.04; Mo(s) 2.12 -0.72 -1.39; Mo(s) 2.96 1.73 -0.66; Mo(s) 4.10 -2.62 -1.43; Mo(s) 5.16 -0.25 -0.70; Mo(s) 2.01 -3.37 0.15; Mo(s) 6.02 2.04 0.05; Mo(s) 3.98 4.12 0.05"}}, "run_times": ["a search for a fragment's poses with the learned potential PET-MAD (78 atoms): 593 s on 16 vCPUs (AMD EPYC).", "a search for a step's saddles with the learned potential PET-MAD (79 atoms): 1,217 s on 16 vCPUs (Intel Xeon).", "rev-vdW-DF2 search for a saddle and its ends in our DFT code, with the learned potential PET-MAD choosing the steps (79 atoms): 1,849 s on 16 vCPUs (Intel Xeon).", "rev-vdW-DF2 relaxation of a slab in our DFT code (66 atoms): 29 s on 16 vCPUs (AMD EPYC).", "rev-vdW-DF2 single point on a slab in our DFT code, with a search for lower electronic states, 3 runs (66 to 79 atoms): 16 to 757 s each on 16 vCPUs (AMD EPYC, Intel Xeon).", "r²SCAN+rVV10 single point on a slab in our DFT code, with a search for lower electronic states, 2 runs (66 to 79 atoms): 117 to 194 s each on 16 vCPUs (AMD EPYC).", "optB88-vdW single point on a slab in our DFT code, with a search for lower electronic states, 2 runs (66 to 79 atoms): 36 to 55 s each on 16 vCPUs (AMD EPYC).", "RPBE single point on a slab in our DFT code, with a search for lower electronic states, 2 runs (66 to 79 atoms): 34 to 44 s each on 16 vCPUs (AMD EPYC).", "searches for saddles and their ends with a learned potential, and not DFT (79 atoms): 20 s on one shared H100.", "rev-vdW-DF2 force constants of an adsorbate by finite differences in our DFT code, 3 runs (79 atoms): 473 to 1,803 s each on 16 vCPUs (AMD EPYC, Intel Xeon)."]}